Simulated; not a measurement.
{"formula": "Ca8Rh2Au", "space_group": "Cm", "property": "plasma frequency and Fermi velocity", "method": {"name": "r²SCAN", "program": "The DFT code and BoltzTraP2 26.3.1", "known_error": "In our tests on 28 metals, its plasma frequencies missed the measured ones by 13% in the median and were mostly too high, most of all in the magnets Fe and FeSn, at 1.7 and 2.6 times the measured."}, "notes": ["BoltzTraP2 interpolated the bands from 1412 irreducible k-points. The sums over the Fermi surface are at 300 K, without spin–orbit coupling. The plasma frequency is Drude's, unscreened. All electrons are taken to have one mean free path λ, which isn't calculated. Correlations that make electrons heavier are left out."], "structure": {"cell": {"a": 8.756, "b": 12.921, "c": 6.109, "beta": 106.96}, "sites": [["Ca", "2a", 0, 0, 0], ["Ca", "2a", 0.262, 0, 0.5957], ["Ca", "4b", 0.1256, 0.2767, 0.7883], ["Ca", "4b", 0.3328, 0.3646, 0.3778], ["Ca", "4b", 0.4244, 0.1364, 0.1924], ["Rh", "4b", 0.1318, 0.1861, 0.297], ["Au", "2a", 0.6251, 0, 0.9678]], "relaxed_in": "r²SCAN", "starting_structure": "a calculated one from the Alexandria database"}, "values": {"plasma_frequency_eV": 2.21, "rms_fermi_velocity_1e5_m_per_s": 3.25, "resistivity_times_mean_free_path_1e-16_ohm_m2": 34.8, "lowest_plasma_frequency_eV": 2.01, "highest_plasma_frequency_eV": 2.5, "resistivity_times_mean_free_path_along_best_axis_1e-16_ohm_m2": 27.3, "resistivity_times_mean_free_path_along_worst_axis_1e-16_ohm_m2": 40.6}, "ground_state": {"method": "r²SCAN", "program": "dft", "energy_above_hull_meV_per_atom": 62, "magnetic_order": "none"}, "notes_on_the_results": {"notes": ["The plasma frequency is 2.50 eV at 4° from c, 2.09 along b and 2.01 at 4° from the normal to the bc plane, with a root mean square of 2.21. On their own k-mesh, these sums have 0.53 states per eV and atom at the Fermi level.", "The resistivity times λ is 27.3 × 10⁻¹⁶ Ω m² at 3° from c, 40.0 along b and 40.6 at 3° from the normal to the bc plane, with a harmonic mean of 34.8."]}, "run_times": {"this_property": ["r²SCAN single point with band energies, 7 runs (11 atoms, 150 k-points): from 23 s (bands at 76 k-points) to 1.7 min (bands at 1,412 k-points) on 16 vCPUs (AMD EPYC), summing to 5.2 min.", "BoltzTraP2, band interpolation and Boltzmann transport, 4 runs (11 atoms, 5 bands): from 2 s (76 irreducible k-points) to 9 s (1,412 irreducible k-points) on 4 vCPUs (AMD EPYC), summing to 17 s.", "Together these used 84 vCPU-minutes."]}}